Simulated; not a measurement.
{"formula": "Ba3Ta6Si4O26", "space_group": "P-62m", "property": "pair of antisites", "of": {"defect": "Si and Ta on each other's sites", "charge": 0}, "method": {"name": "r²SCAN supercell, relaxed in a fixed cell", "program": "dft", "known_error": "It wasn't checked against measurement; in our tests larger cells changed it by up to 0.52 eV, and may change it by more where the two atoms aren't neighbours or leave their sites."}, "notes": ["Two nearby atoms of unlike elements, from among Ba, Si and Ta, were exchanged in a supercell of 117 atoms that repeats every 11.9 Å, and all atoms were relaxed in the fixed cell.", "Only the neutral defect was calculated, though in a crystal with a gap a charged one may cost less.", "The values leave out spin–orbit coupling.", "The remaining notes are on the crystal's structure and ground state.", "In a wide-gap oxide of Ti, V, Nb, Ta, Mo or W, the gap in r²SCAN is typically 0 to 15% below the measured edge of absorption, by our tests."], "structure": {"cell": {"a": 9.034, "c": 7.737}, "sites": [["Ba", "3f", 0.3972, 0, 0], ["Ta", "6i", 0.7618, 0, 0.256], ["Si", "4h", "1/3", "2/3", 0.2933], ["O", "2d", "1/3", "2/3", 0.5], ["O", "3f", 0.773, 0, 0], ["O", "3g", 0.7197, 0, 0.5], ["O", "6i", 0.1786, 0, 0.2676], ["O", "12l", 0.1826, 0.6948, 0.2151]], "relaxed_in": "r²SCAN", "starting_structure": "a measured one from the Crystallography Open Database"}, "values": {"energy_to_exchange_two_nearby_atoms_eV": 3.38}, "ground_state": {"method": "r²SCAN", "program": "dft", "energy_above_hull_meV_per_atom": 0, "magnetic_order": "none"}, "notes_on_the_results": {"notes": ["The cheapest pair is Si–Ta (3.53 Å), whose exchange takes 3.38 eV.", "The mean distance to the atoms that were nearest to each site goes from 1.62 to 1.82 Å with Ta on Si's site (4 O) and from 1.98 to 1.81 Å with Si on Ta's site (6 O). The only distance that shortens by 0.4 Å or more, to under 3.6 Å, is O–O, from 3.98 to 3.57 Å.", "The crystal's gap in r²SCAN is 3.63 eV, and the swap leaves no level deep in it, and no free electrons or holes. Its filled levels lie up to about 0.2 eV above the valence band.", "A learned potential (PET-OMat) gave DFT its first guess, and found no other low minimum by pushing the atoms around this pair, leaving aside any in which it goes back. Further pairs were relaxed only with that potential, which puts Ba–Ta (3.70 Å), Ba–Ta (3.84 Å) and Ba–Si (3.58 Å) higher, though it can misrank them."]}, "run_times": {"this_property": ["The learned potential PET-OMat, relaxations of a supercell with an antisite pair (117 atoms, 4 defect positions): 3.0 min on 16 vCPUs (Intel Xeon).", "r²SCAN relaxation in a fixed cell, 2 runs (117 atoms, 4 k-points, 7 steps): 40 to 87 s each on 16 vCPUs (Intel Xeon).", "r²SCAN single point, 4 runs: from 26 s (39 atoms, 81 k-points) to 2.6 min (117 atoms, 3×3×3 k-mesh) on 16 vCPUs (Intel Xeon), summing to 4.6 min.", "r²SCAN single point (39 atoms, 12 k-points): 16 s on 4 vCPUs (Intel Xeon).", "Together these used 2.6 vCPU-hours.", "Its runs, timed or not, include those on the perfect crystal."]}}